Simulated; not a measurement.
{"formula": "C18H20Br2N4O6", "space_group": "P-1", "property": "orbital make-up of the electronic states", "method": {"name": "r²SCAN+rVV10, with Löwdin's projections of the states", "program": "our DFT code", "known_error": "In our tests on 61 crystals, our DFT code and VASP agreed within 0.05 eV on a centre and 1 point on a share nine times in ten, but another choice of orbitals often changes a share by 10 to 60% of itself, and typically moves a centre by 0.1 eV, or by 0.3 for an early metal's d and 0.7 for a metal's p."}, "notes": ["Our DFT code projects the states on free atoms' orbitals, made orthogonal by Löwdin's method, and our own script averages over energy, so counts and shares are approximate.", "A shell's centre is the mean energy of the middle 80% of its filled states, over all its element's atoms, and its marks are the means around their 10% and 90% points. Its count includes its share of the bonds, so a formally empty shell has one too.", "Energies are from the valence-band top, and states are counted down to −12 eV. A shell may have gaps between its marks, so its centre is a mean and needn't be a level. Weight in a distant band can pull a mark far out, and the centre too.", "The shares of the highest filled and the lowest empty state are means over any states that are degenerate with them. Those within 0.3 eV can differ, since a flatter band nearby can outweigh that state.", "The rest of the states lies in shells that aren't named, such as most elements' outer s, or in no orbital, as between the atoms.", "These states are calculated without spin–orbit coupling, which would split Br 4p.", "The remaining notes are on the crystal's structure and ground state.", "In a crystal of molecules, the gap in r²SCAN+rVV10 was typically 35 to 45% narrower than by G₀W₀ in our tests."], "caution": "Some of these results are doubtful; see the notes after them.", "values": {"filled_shells": {"C 2p": {"electrons_per_atom": 2.6, "centre_eV": -5.11, "lower_mark_eV": -9.2, "upper_mark_eV": -1.6}, "H 1s": {"electrons_per_atom": 0.6, "centre_eV": -5.59, "lower_mark_eV": -9.7, "upper_mark_eV": -3.1}, "O 2p": {"electrons_per_atom": 4.6, "centre_eV": -3.56, "lower_mark_eV": -7.6, "upper_mark_eV": -0.7}, "N 2p": {"electrons_per_atom": 3.7, "centre_eV": -4.97, "lower_mark_eV": -10.0, "upper_mark_eV": -0.9}, "Br 4p": {"electrons_per_atom": 5.0, "centre_eV": -2.26, "lower_mark_eV": -5.3, "upper_mark_eV": -0.8}}, "shares_within_0.3_eV_of_the_valence_band_top_percent": {"C 2p": 45, "N 2p": 23, "Br 4p": 20, "O 2p": 10, "the rest": 1}, "shares_within_0.3_eV_of_the_conduction_band_bottom_percent": {"C 2p": 67, "N 2p": 23, "O 2p": 3, "H 1s": 1, "Br 4p": 1, "the rest": 5}, "shares_of_the_highest_filled_state_percent": {"C 2p": 41, "N 2p": 26, "Br 4p": 20, "O 2p": 12, "the rest": 1}, "shares_of_the_lowest_empty_state_percent": {"C 2p": 67, "N 2p": 21, "O 2p": 4, "H 1s": 2, "Br 4p": 1, "the rest": 5}}, "structure": {"cell": {"a": 4.923, "b": 9.835, "c": 11.162, "alpha": 113.63, "beta": 91.54, "gamma": 92.56}, "sites": [["C", "2i", 0.0281, 0.1281, 0.1937], ["C", "2i", 0.0457, 0.3114, 0.0924], ["C", "2i", 0.0539, 0.569, 0.4923], ["C", "2i", 0.0725, 0.9866, 0.3153], ["C", "2i", 0.1613, 0.0996, 0.7454], ["C", "2i", 0.2087, 0.9554, 0.8722], ["C", "2i", 0.229, 0.4372, 0.0917], ["C", "2i", 0.3011, 0.6426, 0.5795], ["C", "2i", 0.3037, 0.0713, 0.8412], ["H", "2i", 0.0998, 0.3488, 0.4868], ["H", "2i", 0.1073, 0.5445, 0.3916], ["H", "2i", 0.1439, 0.5426, 0.1516], ["H", "2i", 0.1898, 0.9668, 0.39], ["H", "2i", 0.2329, 0.4315, -0.0077], ["H", "2i", 0.3197, 0.2954, 0.2275], ["H", "2i", 0.3122, 0.927, 0.9446], ["H", "2i", 0.4355, 0.436, 0.1285], ["H", "2i", 0.4858, 0.1388, 0.891], ["H", "2i", 0.4415, 0.1875, 0.3707], ["O", "2i", 0.1712, 0.7286, 0.9713], ["O", "2i", 0.3902, 0.7648, 0.5681], ["O", "2i", 0.4078, 0.5946, 0.6541], ["N", "2i", 0.1446, 0.2462, 0.1719], ["N", "2i", 0.1648, 0.0977, 0.2849], ["Br", "2i", 0.2865, 0.2526, 0.6953]], "relaxed_in": "r²SCAN+rVV10", "starting_structure": "a measured one from the Crystallography Open Database"}, "ground_state": {"method": "r²SCAN+rVV10", "program": "our DFT code", "energy_above_hull_meV_per_atom": 223, "magnetic_order": "none"}, "notes_on_the_results": {"notes": ["What a shell has below the lowest energy that is counted, as in the 2s bands of N, O and F, is left out, so its count can be short. That limit may run through a band here, so the marks and centres of N 2p may depend on it.", "The remaining notes are on the crystal's structure and ground state.", "Its volume ends 6% smaller than in the measured structure from which it began. The calculation leaves out thermal and zero-point expansion."]}, "run_times": {"this_property": ["Our DFT code, r²SCAN+rVV10 single point with density of states (50 atoms, 45 k-points, 462-point k-mesh for the density of states): 1.8 min on 16 vCPUs (AMD EPYC)."]}}